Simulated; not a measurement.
{"formula": "Ba2Cu2HfS5", "space_group": "C2/m", "property": "spin–orbit splittings at the band edges", "method": {"name": "r²SCAN with spin–orbit coupling", "program": "dft", "known_error": "In our tests on 11 semiconductors with no atom heavier than tellurium, r²SCAN's split-off energies were typically 5% under the measured ones (in Carrier and Wei, arXiv:cond-mat/0403409), while its gaps are usually too narrow, and its spin splittings have had only one test against measurement (Sakano et al., arXiv:1205.3005)."}, "notes": ["The bands, and so the gap, were made self-consistent with spin–orbit coupling, with no atom moved.", "The crystal has an inversion, which with time reversal keeps every level twofold, so no band's spins are split.", "Coordinates of k are in the reciprocal axes of the conventional cell.", "The remaining notes are on the crystal's structure and ground state.", "r²SCAN puts Cu's and Ag's filled d levels too high, so such a compound's gap is typically 0.6 to 1.1 eV too narrow, and can close."], "structure": {"cell": {"a": 13.672, "b": 3.939, "c": 9.189, "beta": 116.07}, "sites": [["Ba", "4i", 0.1782, 0, 0.702], ["Cu", "4i", 0.4488, 0, 0.7079], ["Hf", "2a", 0, 0, 0], ["S", "2d", 0, 0.5, 0.5], ["S", "4i", 0.1417, 0, 0.2961], ["S", "4i", 0.3918, 0, 0.0536]], "relaxed_in": "r²SCAN", "starting_structure": "a calculated one, made by putting other elements into a structure from the Materials Project or the Crystallography Open Database and relaxing it with the learned potential PET-OMat"}, "values": {"r²SCAN_gap_without_the_coupling_eV": 0.41, "r²SCAN_gap_with_the_coupling_eV": 0.41, "valence_top_at": "Γ", "conduction_bottom_at": "zone-boundary point k = (1, 0, 0)", "valence_spin_splitting_meV": 0, "valence_spin_splitting_coefficient_α_eV_Å": 0, "conduction_spin_splitting_meV": 0, "conduction_spin_splitting_coefficient_α_eV_Å": 0}, "ground_state": {"method": "r²SCAN", "program": "dft", "energy_above_hull_meV_per_atom": 0, "magnetic_order": "none"}, "notes_on_the_results": {"notes": ["Without the coupling, neither edge is a threefold level that lies clear of the other bands, so no split-off energy is given."]}, "run_times": {"this_property": ["r²SCAN+SOC single point with band energies (10 atoms, 81 k-points, with a search for the band edges over many further k-points): 13 s on 16 vCPUs (AMD EPYC)."]}}